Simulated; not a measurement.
{"formula": "Ni3VTe2S2", "space_group": "Cmm2", "property": "band gap", "method": {"name": "HSE06, without phonons or spin–orbit coupling", "program": "dft", "known_error": "In our tests on 44 magnetic insulators of 3d metals, HSE06 missed the measured gap, mostly an edge of absorption, by 0.7 eV on average, and was usually too wide."}, "notes": ["Spin–orbit coupling, which is left out, may narrow or close this gap.", "In our tests on 257 tellurides, it took 0.2 eV off the gap in the median, and up to 0.6.", "HSE06 can open a false gap in a magnetic chalcogenide, pnictide or intermetallic compound of V, Cr, Fe, Co or Ni that is really a metal, or make a real gap far too wide: in one of our tests three times the measured one.", "HSE06 with spin–orbit coupling isn't set up here for magnets.", "Coordinates of k are in the reciprocal axes of the conventional cell.", "The remaining notes are on the crystal's structure and ground state.", "Without a U, r²SCAN can turn an insulating sulfide or selenide with moments into a metal, as r²SCAN did GaV₄S₈ in our tests, though most such metals had no gap in HSE06 either."], "caution": "Some of these results are doubtful; see the notes after them.", "structure": {"cell": {"a": 7.646, "b": 7.784, "c": 5.462}, "sites": [["Ni", "2a", 0, 0, 0], ["Ni", "4c", 0.25, 0.25, 0.444], ["V", "2a", 0, 0, 0.4819], ["Te", "4e", 0, 0.2685, 0.7445], ["S", "4d", 0.2317, 0, 0.2456]], "relaxed_in": "r²SCAN", "starting_structure": "a calculated one from the Open Quantum Materials Database"}, "values": {"band_gap_eV": 0.1, "gap_type": "direct", "valence_top_at": "zone-boundary point k = (0, 1, 0.5)", "conduction_bottom_at": "zone-boundary point k = (0, 1, 0.5)", "least_direct_gap_eV": 0.1, "band_gap_with_spin_orbit_eV": null, "sizes_of_the_largest_moments_within_atomic_spheres_μB": {"Ni": 0.94}}, "ground_state": {"method": "r²SCAN", "program": "dft", "energy_above_hull_meV_per_atom": 86, "band_gap_eV": 0.0, "band_gap_with_spin_orbit_eV": 0.0, "magnetic_order": "ferromagnetic", "kind_of_order_is_decided_in_this_method": false}, "notes_on_the_results": {"notes": ["Both edges belong to the minority spin.", "HSE06's run for the gap ends with other moments than the ground state's: the net moment per formula unit goes from 2.02 to 3.00 μB.", "The remaining notes are on the crystal's structure and ground state.", "The magnetic order is undecided, since the lowest states are too close to rank with confidence. DFT often gives a metal weak moments that the real one lacks, so this one's may not be real."]}, "run_times": {"this_property": ["HSE06 single point with band energies, 3 runs (8 atoms, 108 k-points, spin-polarised): from 83 s (bands at 4 k-points) to 95 s (bands at 9 k-points) on 16 vCPUs (AMD EPYC), summing to 4.5 min.", "PBEsol+U single point, 4 runs (8 atoms, 3×3×3 k-mesh, spin-polarised): 7 to 10 s each on 4 vCPUs (AMD EPYC), summing to 35 s.", "PBEsol+U search for the lowest filling of the orbitals (8 atoms, 3×3×3 k-mesh, spin-polarised, light settings): 1.9 min on 4 vCPUs (AMD EPYC).", "Together these used 81 vCPU-minutes."]}}